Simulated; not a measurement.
{"material": "amorphous Hf₀.₇Ta₀.₃O₂.₁₅ on 4H-SiC", "family": "amorphous insulators on GaN and silicon carbide", "design": {"channel": "4H-SiC", "host": "Hf", "guest": "Ta", "share": 0.3, "nitrogen": 0}, "what": "one periodic stack of amorphous Hf₀.₇Ta₀.₃O₂.₁₅ and 4H-SiC(0001), with two interfaces", "formula": "Hf19Ta8C120H24O70Si120", "method": "Quenched from the melt with the learned potential PET-MAD, and partly relaxed in r²SCAN with the channel's inner planes held. The barriers use this stack's line-up, HSE06 edges for the channel, and dielectric-dependent PBE0 edges for the vibrating glass. The channel is two mirrored halves, whose backs are capped with hydrogen and face each other across a gap.", "check_against_measurements": {"summary": "Barriers for holes were compared with 18 photoemission values from three groups, mostly of simple oxides on GaN. A change of insulator within one group's values was 0.63 eV off, against 1.03 eV for predicting no change, but among the metal oxides alone it was hardly better than predicting no change. Barriers for electrons failed the same check (1.6 eV off, no better than no change), and oxynitrides, the interface's own dipole and the other properties are unchecked.", "properties": {"barrier for holes": {"bar": "missed, with an error in a change of 0.63 eV, where 0.5 was allowed and predicting no change gives 1.03", "least_change_taken_as_resolved": "0.65 eV"}}, "failed": {"barrier for electrons": "an error in a change of 1.63 eV, against a bar of 0.50 and 1.60 for predicting no change"}}, "known_limit": "Against 12 measured cases on GaN and SiC, ten of this method's conduction edges were within about 0.8 eV, as often high as low. MgO's was about 3 eV too low, and that of an oxide of Al and Ti 1.5 eV too high. So a change in the barrier for electrons between insulators was no better than predicting none.", "caveats": ["By our own rule, a cell is partly crystallised if its cations' strongest Bragg peak is over half a perfect crystal's. Glassy ones have 0.15 to 0.4 of it, and some lie between.", "The hybrid's gaps of these glasses can miss those of real films by about 2 eV either way. Silica's is 9.9 eV against a measured 8.9 (Afanas'ev and Stesmans, 2000), and MgO's barriers on GaN are 2.3 eV for holes and 0.1 for electrons, against a measured 1.2 and 2.8 (Supardan and colleagues, 2019)."], "against_photoemission": "This very pair wasn't compared. In the check's HfO₂ on 4H-SiC, the insulator's conduction edge over the channel's valence edge is 0.23 eV above one group's measured value, and the barrier for holes is 0.57 eV above one group's measured value. This design may miss by another amount.", "quench_ps": 13.8, "partly_crystallised": false, "strongest_bragg_peak_of_the_cations": 0.35, "barriers_ev": {"electrons": 0.846, "holes": 1.783}, "r2scan_gap_at_one_k_point_ev": 2.784, "largest_force_left_ev_angstrom": 0.046, "structure_from_learned_potential": {"lattice_angstrom": [[9.228, 5.328, 0.0], [-9.228, 5.328, 0.0], [0.0, 0.0, 42.41]], "sites_fractional": [["Si", 0.0005, 0.5052, 0.6456], ["Si", 0.1624, 0.8375, 0.6464], ["Si", 0.0004, 0.0035, 0.646], ["Si", 0.1676, 0.3394, 0.6474], ["Si", 0.3305, 0.6731, 0.6473], ["Si", 0.3322, 0.1719, 0.6462], ["Si", 0.499, 0.5076, 0.6446], ["Si", 0.6721, 0.8389, 0.6454], ["Si", 0.4991, 0.0068, 0.6457], ["Si", 0.6683, 0.3371, 0.6454], ["Si", 0.8298, 0.6646, 0.6474], ["Si", 0.8367, 0.1701, 0.646], ["C", 0.1662, 0.6728, 0.6316], ["C", 0.3308, 0.004, 0.6317], ["C", 0.166, 0.1712, 0.6318], ["C", 0.3305, 0.506, 0.6314], ["C", 0.5015, 0.8372, 0.6324], ["C", 0.4991, 0.3371, 0.6315], ["C", 0.6682, 0.6715, 0.6312], ["C", 0.8356, 0.0038, 0.631], ["C", 0.6684, 0.1692, 0.6314], ["C", 0.8345, 0.5032, 0.6306], ["C", 0.9963, 0.8349, 0.6318], ["C", 0.0012, 0.338, 0.6316], ["Si", 0.1666, 0.6677, 0.5869], ["Si", 0.3326, 0.0007, 0.587], ["Si", 0.1665, 0.1676, 0.587], ["Si", 0.3322, 0.501, 0.587], ["Si", 0.5002, 0.8335, 0.5872], ["Si", 0.4996, 0.3336, 0.5869], ["Si", 0.6673, 0.6677, 0.5867], ["Si", 0.8338, 0.0005, 0.5865], ["Si", 0.6672, 0.1671, 0.5869], ["Si", 0.8337, 0.5007, 0.5867], ["Si", 0.9991, 0.8332, 0.5871], ["Si", 0.0003, 0.3342, 0.587], ["C", 0.1667, 0.5, 0.5721], ["C", 0.3333, 0.8333, 0.5721], ["C", 0.1667, 1.0, 0.5721], ["C", 0.3333, 0.3333, 0.5721], ["C", 0.5, 0.6667, 0.5721], ["C", 0.5, 0.1667, 0.5721], ["C", 0.6667, 0.5, 0.5721], ["C", 0.8333, 0.8333, 0.5721], ["C", 0.6667, 1.0, 0.5721], ["C", 0.8333, 0.3333, 0.5721], ["C", 0.0, 0.6667, 0.5721], ["C", 0.0, 0.1667, 0.5721], ["Si", 0.1667, 0.5, 0.5274], ["Si", 0.3333, 0.8333, 0.5274], ["Si", 0.1667, 1.0, 0.5274], ["Si", 0.3333, 0.3333, 0.5274], ["Si", 0.5, 0.6667, 0.5274], ["Si", 0.5, 0.1667, 0.5274], ["Si", 0.6667, 0.5, 0.5274], ["Si", 0.8333, 0.8333, 0.5274], ["Si", 0.6667, 1.0, 0.5274], ["Si", 0.8333, 0.3333, 0.5274], ["Si", 0.0, 0.6667, 0.5274], ["Si", 0.0, 0.1667, 0.5274], ["C", 0.1667, 0.6667, 0.5126], ["C", 0.3333, 0.0, 0.5126], ["C", 0.1667, 0.1667, 0.5126], ["C", 0.3333, 0.5, 0.5126], ["C", 0.5, 0.8333, 0.5126], ["C", 0.5, 0.3333, 0.5126], ["C", 0.6667, 0.6667, 0.5126], ["C", 0.8333, 0.0, 0.5126], ["C", 0.6667, 0.1667, 0.5126], ["C", 0.8333, 0.5, 0.5126], ["C", 0.0, 0.8333, 0.5126], ["C", 0.0, 0.3333, 0.5126], ["Si", 0.1667, 0.6667, 0.4681], ["Si", 0.3333, 0.0, 0.4681], ["Si", 0.1667, 0.1667, 0.4681], ["Si", 0.3333, 0.5, 0.4681], ["Si", 0.5, 0.8333, 0.4681], ["Si", 0.5, 0.3333, 0.4681], ["Si", 0.6667, 0.6667, 0.4681], ["Si", 0.8333, 0.0, 0.4681], ["Si", 0.6667, 0.1667, 0.4681], ["Si", 0.8333, 0.5, 0.4681], ["Si", 0.0, 0.8333, 0.4681], ["Si", 0.0, 0.3333, 0.4681], ["C", 1.0, 0.5, 0.4534], ["C", 0.1667, 0.8333, 0.4534], ["C", 0.0, 0.0, 0.4534], ["C", 0.1667, 0.3333, 0.4534], ["C", 0.3333, 0.6667, 0.4534], ["C", 0.3333, 0.1667, 0.4534], ["C", 0.5, 0.5, 0.4534], ["C", 0.6667, 0.8333, 0.4534], ["C", 0.5, 1.0, 0.4534], ["C", 0.6667, 0.3333, 0.4534], ["C", 0.8333, 0.6667, 0.4534], ["C", 0.8333, 0.1667, 0.4534], ["Si", 1.0, 0.5, 0.4087], ["Si", 0.1667, 0.8333, 0.4087], ["Si", 0.0, 0.0, 0.4087], ["Si", 0.1667, 0.3333, 0.4087], ["Si", 0.3333, 0.6667, 0.4087], ["Si", 0.3333, 0.1667, 0.4087], ["Si", 0.5, 0.5, 0.4087], ["Si", 0.6667, 0.8333, 0.4087], ["Si", 0.5, 1.0, 0.4087], ["Si", 0.6667, 0.3333, 0.4087], ["Si", 0.8333, 0.6667, 0.4087], ["Si", 0.8333, 0.1667, 0.4087], ["C", 0.1667, 0.6667, 0.3938], ["C", 0.3333, 0.0, 0.3938], ["C", 0.1667, 0.1667, 0.3938], ["C", 0.3333, 0.5, 0.3938], ["C", 0.5, 0.8333, 0.3938], ["C", 0.5, 0.3333, 0.3938], ["C", 0.6667, 0.6667, 0.3938], ["C", 0.8333, 0.0, 0.3938], ["C", 0.6667, 0.1667, 0.3938], ["C", 0.8333, 0.5, 0.3938], ["C", 0.0, 0.8333, 0.3938], ["C", 0.0, 0.3333, 0.3938], ["H", 0.1667, 0.6667, 0.3686], ["H", 0.3333, 0.0, 0.3686], ["H", 0.1667, 0.1667, 0.3686], ["H", 0.3333, 0.5, 0.3686], ["H", 0.5, 0.8333, 0.3686], ["H", 0.5, 0.3333, 0.3686], ["H", 0.6667, 0.6667, 0.3686], ["H", 0.8333, 0.0, 0.3686], ["H", 0.6667, 0.1667, 0.3686], ["H", 0.8333, 0.5, 0.3686], ["H", 0.0, 0.8333, 0.3686], ["H", 0.0, 0.3333, 0.3686], ["Si", 0.9968, 0.4983, 0.9996], ["Si", 0.1651, 0.8356, 0.9988], ["Si", 0.9936, 0.997, 0.9992], ["Si", 0.1619, 0.329, 0.0003], ["Si", 0.3299, 0.6656, 0.0], ["Si", 0.337, 0.1676, 0.9985], ["Si", 0.492, 0.4924, 0.9984], ["Si", 0.661, 0.8293, 0.0013], ["Si", 0.4973, 0.9976, 0.9997], ["Si", 0.6659, 0.3339, 0.0022], ["Si", 0.8326, 0.6663, 0.9995], ["Si", 0.8323, 0.165, 0.0008], ["C", 0.1637, 0.6678, 0.014], ["C", 0.3316, 0.9995, 0.0143], ["C", 0.1652, 0.1628, 0.0131], ["C", 0.3293, 0.4979, 0.0147], ["C", 0.4967, 0.8314, 0.0149], ["C", 0.4978, 0.3316, 0.0154], ["C", 0.6626, 0.6624, 0.0133], ["C", 0.8297, 0.9971, 0.0153], ["C", 0.6649, 0.1645, 0.0145], ["C", 0.8333, 0.5014, 0.0154], ["C", 0.9982, 0.8335, 0.0141], ["C", 0.997, 0.3319, 0.0151], ["Si", 0.1661, 0.6671, 0.0589], ["Si", 0.3329, 1.0, 0.059], ["Si", 0.1667, 0.1658, 0.0587], ["Si", 0.3327, 0.4997, 0.0591], ["Si", 0.4992, 0.8329, 0.0595], ["Si", 0.4991, 0.333, 0.0595], ["Si", 0.6657, 0.6654, 0.0589], ["Si", 0.833, 0.9996, 0.0596], ["Si", 0.6663, 0.1661, 0.0594], ["Si", 0.8338, 0.5008, 0.0596], ["Si", 1.0, 0.8334, 0.059], ["Si", 0.9996, 0.3333, 0.0595], ["C", 0.1667, 0.5, 0.0741], ["C", 0.3333, 0.8333, 0.0741], ["C", 0.1667, 1.0, 0.0741], ["C", 0.3333, 0.3333, 0.0741], ["C", 0.5, 0.6667, 0.0741], ["C", 0.5, 0.1667, 0.0741], ["C", 0.6667, 0.5, 0.0741], ["C", 0.8333, 0.8333, 0.0741], ["C", 0.6667, 1.0, 0.0741], ["C", 0.8333, 0.3333, 0.0741], ["C", 0.0, 0.6667, 0.0741], ["C", 0.0, 0.1667, 0.0741], ["Si", 0.1667, 0.5, 0.1187], ["Si", 0.3333, 0.8333, 0.1187], ["Si", 0.1667, 1.0, 0.1187], ["Si", 0.3333, 0.3333, 0.1187], ["Si", 0.5, 0.6667, 0.1187], ["Si", 0.5, 0.1667, 0.1187], ["Si", 0.6667, 0.5, 0.1187], ["Si", 0.8333, 0.8333, 0.1187], ["Si", 0.6667, 1.0, 0.1187], ["Si", 0.8333, 0.3333, 0.1187], ["Si", 0.0, 0.6667, 0.1187], ["Si", 0.0, 0.1667, 0.1187], ["C", 0.1667, 0.6667, 0.1336], ["C", 0.3333, 0.0, 0.1336], ["C", 0.1667, 0.1667, 0.1336], ["C", 0.3333, 0.5, 0.1336], ["C", 0.5, 0.8333, 0.1336], ["C", 0.5, 0.3333, 0.1336], ["C", 0.6667, 0.6667, 0.1336], ["C", 0.8333, 0.0, 0.1336], ["C", 0.6667, 0.1667, 0.1336], ["C", 0.8333, 0.5, 0.1336], ["C", 0.0, 0.8333, 0.1336], ["C", 0.0, 0.3333, 0.1336], ["Si", 0.1667, 0.6667, 0.1781], ["Si", 0.3333, 0.0, 0.1781], ["Si", 0.1667, 0.1667, 0.1781], ["Si", 0.3333, 0.5, 0.1781], ["Si", 0.5, 0.8333, 0.1781], ["Si", 0.5, 0.3333, 0.1781], ["Si", 0.6667, 0.6667, 0.1781], ["Si", 0.8333, 0.0, 0.1781], ["Si", 0.6667, 0.1667, 0.1781], ["Si", 0.8333, 0.5, 0.1781], ["Si", 0.0, 0.8333, 0.1781], ["Si", 0.0, 0.3333, 0.1781], ["C", 1.0, 0.5, 0.1928], ["C", 0.1667, 0.8333, 0.1928], ["C", 0.0, 0.0, 0.1928], ["C", 0.1667, 0.3333, 0.1928], ["C", 0.3333, 0.6667, 0.1928], ["C", 0.3333, 0.1667, 0.1928], ["C", 0.5, 0.5, 0.1928], ["C", 0.6667, 0.8333, 0.1928], ["C", 0.5, 1.0, 0.1928], ["C", 0.6667, 0.3333, 0.1928], ["C", 0.8333, 0.6667, 0.1928], ["C", 0.8333, 0.1667, 0.1928], ["Si", 1.0, 0.5, 0.2375], ["Si", 0.1667, 0.8333, 0.2375], ["Si", 0.0, 0.0, 0.2375], ["Si", 0.1667, 0.3333, 0.2375], ["Si", 0.3333, 0.6667, 0.2375], ["Si", 0.3333, 0.1667, 0.2375], ["Si", 0.5, 0.5, 0.2375], ["Si", 0.6667, 0.8333, 0.2375], ["Si", 0.5, 1.0, 0.2375], ["Si", 0.6667, 0.3333, 0.2375], ["Si", 0.8333, 0.6667, 0.2375], ["Si", 0.8333, 0.1667, 0.2375], ["C", 0.1667, 0.6667, 0.2523], ["C", 0.3333, 0.0, 0.2523], ["C", 0.1667, 0.1667, 0.2523], ["C", 0.3333, 0.5, 0.2523], ["C", 0.5, 0.8333, 0.2523], ["C", 0.5, 0.3333, 0.2523], ["C", 0.6667, 0.6667, 0.2523], ["C", 0.8333, 0.0, 0.2523], ["C", 0.6667, 0.1667, 0.2523], ["C", 0.8333, 0.5, 0.2523], ["C", 0.0, 0.8333, 0.2523], ["C", 0.0, 0.3333, 0.2523], ["H", 0.1667, 0.6667, 0.2776], ["H", 0.3333, 0.0, 0.2776], ["H", 0.1667, 0.1667, 0.2776], ["H", 0.3333, 0.5, 0.2776], ["H", 0.5, 0.8333, 0.2776], ["H", 0.5, 0.3333, 0.2776], ["H", 0.6667, 0.6667, 0.2776], ["H", 0.8333, 0.0, 0.2776], ["H", 0.6667, 0.1667, 0.2776], ["H", 0.8333, 0.5, 0.2776], ["H", 0.0, 0.8333, 0.2776], ["H", 0.0, 0.3333, 0.2776], ["O", 0.4481, 0.7696, 0.8108], ["O", 0.7199, 0.8251, 0.814], ["Hf", 0.6205, 0.4574, 0.8234], ["O", 0.8338, 0.1478, 0.9617], ["Hf", 0.4462, 0.8048, 0.8595], ["O", 0.4335, 0.4671, 0.8235], ["O", 0.3201, 0.6626, 0.9615], ["O", 0.6333, 0.4718, 0.9119], ["O", 0.1921, 0.0471, 0.9126], ["O", 0.849, 0.2221, 0.8519], ["O", 0.2767, 0.0309, 0.8328], ["O", 0.9881, 0.7971, 0.7978], ["Ta", 0.9686, 0.2538, 0.817], ["O", 0.4918, 0.0064, 0.6841], ["O", 0.8464, 0.6703, 0.9605], ["Hf", 0.1603, 0.0704, 0.8647], ["O", 0.8391, 0.3491, 0.7318], ["Hf", 0.7771, 0.8005, 0.8587], ["O", 0.8165, 0.6444, 0.6852], ["Hf", 0.3017, 0.6113, 0.7812], ["O", 0.9812, 0.1826, 0.7369], ["O", 0.5311, 0.0176, 0.8499], ["O", 0.166, 0.8559, 0.9591], ["O", 0.3295, 0.6967, 0.6863], ["O", 0.0641, 0.8443, 0.8777], ["O", 0.9584, 0.6471, 0.9113], ["O", 0.1469, 0.5069, 0.7359], ["O", 0.8617, 0.1695, 0.6844], ["O", 0.3503, 0.4661, 0.7559], ["Hf", 0.6263, 0.9148, 0.7818], ["O", 0.8101, 0.3507, 0.9072], ["O", 0.1922, 0.4213, 0.8077], ["O", 0.3583, 0.1722, 0.9595], ["O", 0.0878, 0.5134, 0.8995], ["O", 0.3486, 0.2796, 0.8747], ["Hf", 0.146, 0.6962, 0.724], ["O", 0.4541, 0.2636, 0.7963], ["O", 0.685, 0.014, 0.7334], ["O", 0.3184, 0.1744, 0.6857], ["Hf", 0.2878, 0.4308, 0.8598], ["Ta", 0.1805, 0.0168, 0.7178], ["O", 0.6777, 0.3483, 0.9641], ["Ta", 0.7833, 0.9843, 0.9358], ["Hf", 0.9626, 0.6024, 0.7924], ["O", 0.9543, 0.6348, 0.7401], ["Hf", 0.5172, 0.8634, 0.7077], ["O", 0.1714, 0.3463, 0.6863], ["O", 0.5242, 0.0373, 0.786], ["O", 0.2547, 0.9154, 0.7373], ["O", 0.0896, 0.1526, 0.7953], ["Ta", 0.1063, 0.6757, 0.8773], ["O", 0.2687, 0.1908, 0.7433], ["Hf", 0.3842, 0.3791, 0.716], ["O", 0.0009, 0.0029, 0.6854], ["O", 0.264, 0.6194, 0.8567], ["O", 0.1508, 0.8417, 0.6854], ["O", 0.4992, 0.1714, 0.9056], ["O", 0.0111, 0.5102, 0.6848], ["O", 0.657, 0.8356, 0.9617], ["O", 0.0096, 0.957, 0.7412], ["O", 0.49, 0.5181, 0.6822], ["O", 0.567, 0.4223, 0.7338], ["Hf", 0.1835, 0.4932, 0.9369], ["O", 0.6744, 0.3405, 0.6829], ["O", 0.1477, 0.3224, 0.962], ["Hf", 0.01, 0.8518, 0.9268], ["O", 0.6195, 0.2815, 0.842], ["O", 0.449, 0.7673, 0.7496], ["O", 0.0182, 0.6106, 0.8395], ["O", 0.5812, 0.7513, 0.8746], ["O", 0.3095, 0.8362, 0.8936], ["Ta", 0.4685, 0.1129, 0.8182], ["O", 0.3175, 0.4549, 0.9081], ["Hf", 0.9287, 0.9363, 0.7923], ["O", 0.6868, 0.8581, 0.6855], ["O", 0.6866, 0.0271, 0.9053], ["O", 0.9625, 0.9751, 0.8423], ["O", 0.7472, 0.5101, 0.7877], ["O", 0.9657, 0.9812, 0.9601], ["Ta", 0.9941, 0.3459, 0.715], ["O", 0.1745, 0.6908, 0.7748], ["O", 0.4717, 0.4682, 0.9609], ["O", 0.4879, 0.9906, 0.9614], ["Ta", 0.8561, 0.9979, 0.7201], ["O", 0.7461, 0.6088, 0.8528], ["O", 0.7669, 0.8628, 0.7552], ["Hf", 0.684, 0.1904, 0.8793], ["O", 0.9413, 0.3916, 0.7975], ["Hf", 0.4254, 0.3355, 0.9221], ["O", 0.9949, 0.4929, 0.9609], ["Hf", 0.3599, 0.0013, 0.9291], ["O", 0.1088, 0.2463, 0.8543], ["O", 0.8236, 0.0878, 0.7951], ["Hf", 0.7593, 0.4824, 0.7181], ["O", 0.8588, 0.8962, 0.9057], ["Ta", 0.7933, 0.4822, 0.9322], ["Hf", 0.2909, 0.3053, 0.7875]]}, "structure_after_r2scan": {"lattice_angstrom": [[9.228, 5.328, 0.0], [-9.228, 5.328, 0.0], [0.0, 0.0, 42.41]], "sites_fractional": [["Si", 0.0022, 0.503, 0.6457], ["Si", 0.1637, 0.8354, 0.6461], ["Si", 0.0018, 0.0015, 0.6458], ["Si", 0.1691, 0.3373, 0.6473], ["Si", 0.3325, 0.6721, 0.6475], ["Si", 0.3338, 0.17, 0.6458], ["Si", 0.5002, 0.5062, 0.645], ["Si", 0.673, 0.8371, 0.6454], ["Si", 0.5012, 0.0058, 0.646], ["Si", 0.6706, 0.3361, 0.6461], ["Si", 0.8312, 0.6626, 0.648], ["Si", 0.8381, 0.1688, 0.646], ["C", 0.1675, 0.6709, 0.6318], ["C", 0.3327, 0.0023, 0.6318], ["C", 0.1675, 0.1696, 0.6317], ["C", 0.3322, 0.5049, 0.6316], ["C", 0.5029, 0.8364, 0.6325], ["C", 0.5012, 0.3363, 0.6319], ["C", 0.6694, 0.6699, 0.6315], ["C", 0.8366, 0.0024, 0.6311], ["C", 0.6697, 0.1684, 0.6317], ["C", 0.836, 0.5018, 0.631], ["C", 0.9973, 0.833, 0.6319], ["C", 0.0026, 0.3364, 0.6316], ["Si", 0.1667, 0.6672, 0.587], ["Si", 0.333, 0.0004, 0.587], ["Si", 0.1667, 0.1673, 0.587], ["Si", 0.3324, 0.501, 0.5871], ["Si", 0.5004, 0.8333, 0.5872], ["Si", 0.5, 0.3336, 0.5871], ["Si", 0.6676, 0.6674, 0.5869], ["Si", 0.8339, 0.0002, 0.5866], ["Si", 0.6675, 0.167, 0.587], ["Si", 0.834, 0.5005, 0.5869], ["Si", 0.999, 0.8327, 0.5872], ["Si", 0.0004, 0.3339, 0.587], ["C", 0.1667, 0.5, 0.5721], ["C", 0.3333, 0.8333, 0.5721], ["C", 0.1667, 1.0, 0.5721], ["C", 0.3333, 0.3333, 0.5721], ["C", 0.5, 0.6667, 0.5721], ["C", 0.5, 0.1667, 0.5721], ["C", 0.6667, 0.5, 0.5721], ["C", 0.8333, 0.8333, 0.5721], ["C", 0.6667, 1.0, 0.5721], ["C", 0.8333, 0.3333, 0.5721], ["C", 0.0, 0.6667, 0.5721], ["C", 0.0, 0.1667, 0.5721], ["Si", 0.1667, 0.5, 0.5274], ["Si", 0.3333, 0.8333, 0.5274], ["Si", 0.1667, 1.0, 0.5274], ["Si", 0.3333, 0.3333, 0.5274], ["Si", 0.5, 0.6667, 0.5274], ["Si", 0.5, 0.1667, 0.5274], ["Si", 0.6667, 0.5, 0.5274], ["Si", 0.8333, 0.8333, 0.5274], ["Si", 0.6667, 1.0, 0.5274], ["Si", 0.8333, 0.3333, 0.5274], ["Si", 0.0, 0.6667, 0.5274], ["Si", 0.0, 0.1667, 0.5274], ["C", 0.1667, 0.6667, 0.5126], ["C", 0.3333, 0.0, 0.5126], ["C", 0.1667, 0.1667, 0.5126], ["C", 0.3333, 0.5, 0.5126], ["C", 0.5, 0.8333, 0.5126], ["C", 0.5, 0.3333, 0.5126], ["C", 0.6667, 0.6667, 0.5126], ["C", 0.8333, 0.0, 0.5126], ["C", 0.6667, 0.1667, 0.5126], ["C", 0.8333, 0.5, 0.5126], ["C", 0.0, 0.8333, 0.5126], ["C", 0.0, 0.3333, 0.5126], ["Si", 0.1667, 0.6667, 0.4681], ["Si", 0.3333, 0.0, 0.4681], ["Si", 0.1667, 0.1667, 0.4681], ["Si", 0.3333, 0.5, 0.4681], ["Si", 0.5, 0.8333, 0.4681], ["Si", 0.5, 0.3333, 0.4681], ["Si", 0.6667, 0.6667, 0.4681], ["Si", 0.8333, 0.0, 0.4681], ["Si", 0.6667, 0.1667, 0.4681], ["Si", 0.8333, 0.5, 0.4681], ["Si", 0.0, 0.8333, 0.4681], ["Si", 0.0, 0.3333, 0.4681], ["C", 1.0, 0.5, 0.4534], ["C", 0.1667, 0.8333, 0.4534], ["C", 0.0, 0.0, 0.4534], ["C", 0.1667, 0.3333, 0.4534], ["C", 0.3333, 0.6667, 0.4534], ["C", 0.3333, 0.1667, 0.4534], ["C", 0.5, 0.5, 0.4534], ["C", 0.6667, 0.8333, 0.4534], ["C", 0.5, 1.0, 0.4534], ["C", 0.6667, 0.3333, 0.4534], ["C", 0.8333, 0.6667, 0.4534], ["C", 0.8333, 0.1667, 0.4534], ["Si", 1.0, 0.5, 0.4087], ["Si", 0.1667, 0.8333, 0.4087], ["Si", 0.0, 0.0, 0.4087], ["Si", 0.1667, 0.3333, 0.4087], ["Si", 0.3333, 0.6667, 0.4087], ["Si", 0.3333, 0.1667, 0.4087], ["Si", 0.5, 0.5, 0.4087], ["Si", 0.6667, 0.8333, 0.4087], ["Si", 0.5, 1.0, 0.4087], ["Si", 0.6667, 0.3333, 0.4087], ["Si", 0.8333, 0.6667, 0.4087], ["Si", 0.8333, 0.1667, 0.4087], ["C", 0.1667, 0.6667, 0.3938], ["C", 0.3333, 0.0, 0.3938], ["C", 0.1667, 0.1667, 0.3938], ["C", 0.3333, 0.5, 0.3938], ["C", 0.5, 0.8333, 0.3938], ["C", 0.5, 0.3333, 0.3938], ["C", 0.6667, 0.6667, 0.3938], ["C", 0.8333, 0.0, 0.3938], ["C", 0.6667, 0.1667, 0.3938], ["C", 0.8333, 0.5, 0.3938], ["C", 0.0, 0.8333, 0.3938], ["C", 0.0, 0.3333, 0.3938], ["H", 0.1667, 0.6667, 0.3686], ["H", 0.3333, 0.0, 0.3686], ["H", 0.1667, 0.1667, 0.3686], ["H", 0.3333, 0.5, 0.3686], ["H", 0.5, 0.8333, 0.3686], ["H", 0.5, 0.3333, 0.3686], ["H", 0.6667, 0.6667, 0.3686], ["H", 0.8333, 0.0, 0.3686], ["H", 0.6667, 0.1667, 0.3686], ["H", 0.8333, 0.5, 0.3686], ["H", 0.0, 0.8333, 0.3686], ["H", 0.0, 0.3333, 0.3686], ["Si", 0.9973, 0.496, 0.9997], ["Si", 0.1662, 0.8341, 0.999], ["Si", 0.9945, 0.9948, 0.9994], ["Si", 0.1627, 0.3278, 0.0002], ["Si", 0.3305, 0.6634, 0.9999], ["Si", 0.3382, 0.166, 0.9984], ["Si", 0.4944, 0.4917, 0.9987], ["Si", 0.6617, 0.8277, 0.0014], ["Si", 0.4978, 0.9958, 0.0001], ["Si", 0.6667, 0.3322, 0.0022], ["Si", 0.8342, 0.6642, 0.9994], ["Si", 0.8326, 0.1624, 0.0005], ["C", 0.1644, 0.6659, 0.0139], ["C", 0.3325, 0.9983, 0.0144], ["C", 0.1661, 0.1616, 0.0129], ["C", 0.3306, 0.4964, 0.0146], ["C", 0.4972, 0.8295, 0.0149], ["C", 0.4989, 0.3303, 0.0154], ["C", 0.6643, 0.6615, 0.0133], ["C", 0.8303, 0.9954, 0.0153], ["C", 0.6659, 0.1632, 0.0145], ["C", 0.8339, 0.4995, 0.0155], ["C", 0.9991, 0.8318, 0.0142], ["C", 0.9975, 0.3297, 0.015], ["Si", 0.166, 0.6667, 0.0589], ["Si", 0.333, 0.9999, 0.059], ["Si", 0.1668, 0.1655, 0.0586], ["Si", 0.3329, 0.4994, 0.059], ["Si", 0.4992, 0.8325, 0.0594], ["Si", 0.4992, 0.3326, 0.0594], ["Si", 0.6661, 0.6652, 0.0588], ["Si", 0.833, 0.9992, 0.0596], ["Si", 0.6665, 0.1658, 0.0593], ["Si", 0.8339, 0.5005, 0.0596], ["Si", 1.0, 0.8331, 0.059], ["Si", 0.9993, 0.3328, 0.0593], ["C", 0.1667, 0.5, 0.0741], ["C", 0.3333, 0.8333, 0.0741], ["C", 0.1667, 1.0, 0.0741], ["C", 0.3333, 0.3333, 0.0741], ["C", 0.5, 0.6667, 0.0741], ["C", 0.5, 0.1667, 0.0741], ["C", 0.6667, 0.5, 0.0741], ["C", 0.8333, 0.8333, 0.0741], ["C", 0.6667, 1.0, 0.0741], ["C", 0.8333, 0.3333, 0.0741], ["C", 0.0, 0.6667, 0.0741], ["C", 0.0, 0.1667, 0.0741], ["Si", 0.1667, 0.5, 0.1187], ["Si", 0.3333, 0.8333, 0.1187], ["Si", 0.1667, 1.0, 0.1187], ["Si", 0.3333, 0.3333, 0.1187], ["Si", 0.5, 0.6667, 0.1187], ["Si", 0.5, 0.1667, 0.1187], ["Si", 0.6667, 0.5, 0.1187], ["Si", 0.8333, 0.8333, 0.1187], ["Si", 0.6667, 1.0, 0.1187], ["Si", 0.8333, 0.3333, 0.1187], ["Si", 0.0, 0.6667, 0.1187], ["Si", 0.0, 0.1667, 0.1187], ["C", 0.1667, 0.6667, 0.1336], ["C", 0.3333, 0.0, 0.1336], ["C", 0.1667, 0.1667, 0.1336], ["C", 0.3333, 0.5, 0.1336], ["C", 0.5, 0.8333, 0.1336], ["C", 0.5, 0.3333, 0.1336], ["C", 0.6667, 0.6667, 0.1336], ["C", 0.8333, 0.0, 0.1336], ["C", 0.6667, 0.1667, 0.1336], ["C", 0.8333, 0.5, 0.1336], ["C", 0.0, 0.8333, 0.1336], ["C", 0.0, 0.3333, 0.1336], ["Si", 0.1667, 0.6667, 0.1781], ["Si", 0.3333, 0.0, 0.1781], ["Si", 0.1667, 0.1667, 0.1781], ["Si", 0.3333, 0.5, 0.1781], ["Si", 0.5, 0.8333, 0.1781], ["Si", 0.5, 0.3333, 0.1781], ["Si", 0.6667, 0.6667, 0.1781], ["Si", 0.8333, 0.0, 0.1781], ["Si", 0.6667, 0.1667, 0.1781], ["Si", 0.8333, 0.5, 0.1781], ["Si", 0.0, 0.8333, 0.1781], ["Si", 0.0, 0.3333, 0.1781], ["C", 1.0, 0.5, 0.1928], ["C", 0.1667, 0.8333, 0.1928], ["C", 0.0, 0.0, 0.1928], ["C", 0.1667, 0.3333, 0.1928], ["C", 0.3333, 0.6667, 0.1928], ["C", 0.3333, 0.1667, 0.1928], ["C", 0.5, 0.5, 0.1928], ["C", 0.6667, 0.8333, 0.1928], ["C", 0.5, 1.0, 0.1928], ["C", 0.6667, 0.3333, 0.1928], ["C", 0.8333, 0.6667, 0.1928], ["C", 0.8333, 0.1667, 0.1928], ["Si", 1.0, 0.5, 0.2375], ["Si", 0.1667, 0.8333, 0.2375], ["Si", 0.0, 0.0, 0.2375], ["Si", 0.1667, 0.3333, 0.2375], ["Si", 0.3333, 0.6667, 0.2375], ["Si", 0.3333, 0.1667, 0.2375], ["Si", 0.5, 0.5, 0.2375], ["Si", 0.6667, 0.8333, 0.2375], ["Si", 0.5, 1.0, 0.2375], ["Si", 0.6667, 0.3333, 0.2375], ["Si", 0.8333, 0.6667, 0.2375], ["Si", 0.8333, 0.1667, 0.2375], ["C", 0.1667, 0.6667, 0.2523], ["C", 0.3333, 0.0, 0.2523], ["C", 0.1667, 0.1667, 0.2523], ["C", 0.3333, 0.5, 0.2523], ["C", 0.5, 0.8333, 0.2523], ["C", 0.5, 0.3333, 0.2523], ["C", 0.6667, 0.6667, 0.2523], ["C", 0.8333, 0.0, 0.2523], ["C", 0.6667, 0.1667, 0.2523], ["C", 0.8333, 0.5, 0.2523], ["C", 0.0, 0.8333, 0.2523], ["C", 0.0, 0.3333, 0.2523], ["H", 0.1667, 0.6667, 0.2776], ["H", 0.3333, 0.0, 0.2776], ["H", 0.1667, 0.1667, 0.2776], ["H", 0.3333, 0.5, 0.2776], ["H", 0.5, 0.8333, 0.2776], ["H", 0.5, 0.3333, 0.2776], ["H", 0.6667, 0.6667, 0.2776], ["H", 0.8333, 0.0, 0.2776], ["H", 0.6667, 0.1667, 0.2776], ["H", 0.8333, 0.5, 0.2776], ["H", 0.0, 0.8333, 0.2776], ["H", 0.0, 0.3333, 0.2776], ["O", 0.4583, 0.7536, 0.8115], ["O", 0.7325, 0.8098, 0.8133], ["Hf", 0.6352, 0.4449, 0.8205], ["O", 0.8335, 0.1411, 0.9615], ["Hf", 0.4617, 0.7939, 0.8596], ["O", 0.4478, 0.4513, 0.8234], ["O", 0.321, 0.6577, 0.9614], ["O", 0.6494, 0.4708, 0.9121], ["O", 0.1937, 0.033, 0.9123], ["O", 0.8569, 0.2127, 0.8526], ["O", 0.2837, 0.0235, 0.8334], ["O", 0.9973, 0.7893, 0.7979], ["Ta", 0.9786, 0.2433, 0.8182], ["O", 0.4978, 0.0057, 0.6844], ["O", 0.8512, 0.6656, 0.9605], ["Hf", 0.1667, 0.0639, 0.8648], ["O", 0.8448, 0.3448, 0.7327], ["Hf", 0.7951, 0.7863, 0.8579], ["O", 0.8195, 0.642, 0.6859], ["Hf", 0.31, 0.6016, 0.7804], ["O", 0.9865, 0.1752, 0.7369], ["O", 0.5346, 0.006, 0.8505], ["O", 0.1686, 0.8543, 0.9596], ["O", 0.3332, 0.6963, 0.6867], ["O", 0.0562, 0.8328, 0.8769], ["O", 0.9674, 0.6423, 0.9117], ["O", 0.1521, 0.4986, 0.736], ["O", 0.864, 0.1678, 0.6845], ["O", 0.3546, 0.4552, 0.756], ["Hf", 0.6358, 0.9009, 0.7824], ["O", 0.8155, 0.3362, 0.9081], ["O", 0.2088, 0.4158, 0.8091], ["O", 0.3614, 0.1702, 0.9594], ["O", 0.092, 0.5084, 0.8995], ["O", 0.3548, 0.2701, 0.876], ["Hf", 0.1556, 0.6897, 0.7227], ["O", 0.4658, 0.2503, 0.7946], ["O", 0.693, 0.0067, 0.7343], ["O", 0.3223, 0.1702, 0.6854], ["Hf", 0.3021, 0.4232, 0.8593], ["Ta", 0.1908, 0.0104, 0.7174], ["O", 0.6791, 0.345, 0.9641], ["Ta", 0.7854, 0.9772, 0.9358], ["Hf", 0.9785, 0.5983, 0.7914], ["O", 0.9665, 0.6318, 0.7394], ["Hf", 0.5243, 0.8647, 0.7086], ["O", 0.1729, 0.3413, 0.6862], ["O", 0.5283, 0.0177, 0.7867], ["O", 0.2675, 0.9097, 0.7366], ["O", 0.102, 0.1466, 0.7957], ["Ta", 0.1174, 0.6747, 0.8777], ["O", 0.2783, 0.1826, 0.7434], ["Hf", 0.3871, 0.3721, 0.7155], ["O", 0.0042, 0.9992, 0.6853], ["O", 0.2815, 0.6108, 0.8595], ["O", 0.1542, 0.8382, 0.6852], ["O", 0.507, 0.1661, 0.9061], ["O", 0.0154, 0.5053, 0.6849], ["O", 0.6575, 0.8308, 0.9616], ["O", 0.0197, 0.9506, 0.7408], ["O", 0.4914, 0.516, 0.6827], ["O", 0.5694, 0.417, 0.7336], ["Hf", 0.1948, 0.4897, 0.9356], ["O", 0.681, 0.3399, 0.6837], ["O", 0.1495, 0.3216, 0.9619], ["Hf", 0.0098, 0.8439, 0.9272], ["O", 0.6269, 0.2694, 0.8413], ["O", 0.4618, 0.756, 0.7498], ["O", 0.0493, 0.6184, 0.8379], ["O", 0.5979, 0.7389, 0.8729], ["O", 0.3123, 0.8315, 0.8936], ["Ta", 0.474, 0.0993, 0.8178], ["O", 0.3298, 0.4517, 0.9083], ["Hf", 0.9406, 0.9303, 0.7918], ["O", 0.6877, 0.8546, 0.6855], ["O", 0.6821, 0.0122, 0.9051], ["O", 0.9703, 0.9717, 0.8417], ["O", 0.7624, 0.4988, 0.7845], ["O", 0.9661, 0.9758, 0.9602], ["Ta", 0.9967, 0.3389, 0.715], ["O", 0.1875, 0.6864, 0.7738], ["O", 0.4776, 0.4684, 0.9611], ["O", 0.4887, 0.9868, 0.9618], ["Ta", 0.8635, 0.991, 0.72], ["O", 0.7616, 0.5927, 0.8503], ["O", 0.7778, 0.855, 0.7548], ["Hf", 0.688, 0.18, 0.8793], ["O", 0.957, 0.3857, 0.7991], ["Hf", 0.4427, 0.3386, 0.9228], ["O", 0.9929, 0.4881, 0.961], ["Hf", 0.363, 0.9974, 0.9292], ["O", 0.1176, 0.2404, 0.8554], ["O", 0.8323, 0.0767, 0.7963], ["Hf", 0.7649, 0.4799, 0.7191], ["O", 0.8609, 0.8883, 0.9057], ["Ta", 0.808, 0.4737, 0.9327], ["Hf", 0.3038, 0.2971, 0.7875]]}, "definitions": "The barrier for holes is the channel's valence edge less the insulator's, and that for electrons is the insulator's conduction edge less the channel's. By our own rule, the glass's valence edge passes over one filled level for every 20 anions, which in oxides usually puts it 0.2 to 0.7 eV under the highest, and with nitrogen can put it further. Its conduction edge passes over up to as many empty levels that are spread over fewer than ten atoms.", "run_times": ["r²SCAN and HSE06 on the channel's crystal (8 atoms): 8 s on 16 vCPUs (Intel Xeon).", "melt, quench and vibrations of the glass with PET-MAD, 6 runs (104 atoms): 1,465 to 3,469 s each on 4 vCPUs (AMD EPYC, Intel Xeon).", "r²SCAN relaxation of the glass in the DFT code, 6 runs (104 atoms): 164 to 480 s each on 16 vCPUs (AMD EPYC).", "levels of the glass in the DFT code, once with HSE06 and twice with dielectric-dependent PBE0, 6 runs (104 atoms): 425 to 805 s each on 16 vCPUs (AMD EPYC, Intel Xeon).", "melt and quench of the insulator on the channel with PET-MAD, 10 runs (265 atoms): 1,236 to 1,902 s each on 16 vCPUs (AMD EPYC).", "r²SCAN relaxation of the stack in the DFT code, 10 runs (361 atoms): 181 to 518 s each on 16 vCPUs (AMD EPYC)."]}